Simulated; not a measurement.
{"formula": "CuSiF6·4H2O", "space_group": "P2_1/c", "property": "magnetic ground state among collinear orders", "method": {"name": "r²SCAN+rVV10", "program": "dft", "known_error": "On insulators without a U in our tests, it told rightly whether a magnet has a net moment or is an antiferromagnet in 124 of 135, missed measured ordered moments by 0.4 μB on average, and gave an order to 9 of 22 that really have none. Its competing phases and elements may have used one too. Put on one zero, their energies agreed within 0.13 meV per atom in nine of ten, but about one magnetic run in fifty ended in another state."}, "notes": ["The moments are spins alone, and a site's is that within a sphere whose radius is about 0.4 of its atom's shortest bond.", "Without a U, the gap in r²SCAN+rVV10 of a compound with moments on an open d shell can be several times too narrow."], "caution": "Some of these results are doubtful; see the notes after them.", "values": {"magnetic_order": "ferromagnetic", "kind_of_order_is_decided_in_this_method": false, "net_moment_μB_per_formula_unit": 1.0, "magnetisation_T": 0.068, "site_moments_μB": {"Cu": 0.75}, "list_of_orders": [{"order": "spins opposed in none of the Cu–Cu pairs at 5.62 Å, all at 6.23 Å and none at 6.38 Å", "energy_meV_per_magnetic_atom": 0.0}, {"order": "parallel spins", "energy_meV_per_magnetic_atom": 0}, {"order": "spins opposed in half of the Cu–Cu pairs at 5.62 Å, all at 6.23 Å and none at 6.38 Å", "energy_meV_per_magnetic_atom": 0.1}, {"order": "spins opposed in half of the Cu–Cu pairs at 5.62 Å, none at 6.23 Å and none at 6.38 Å", "energy_meV_per_magnetic_atom": 0.1}, {"order": "spins opposed in all of the Cu–Cu pairs at 5.62 Å, all at 6.23 Å and none at 6.38 Å", "energy_meV_per_magnetic_atom": 0.2}]}, "structure": {"cell": {"a": 6.226, "b": 9.243, "c": 6.38, "beta": 110.99}, "sites": [["Cu", "2a", 0, 0, 0], ["H", "4e", 0.0236, 0.216, 0.2668], ["H", "4e", 0.2073, 0.7231, 0.4416], ["H", "4e", 0.2534, 0.097, 0.7962], ["H", "4e", 0.3329, 0.1587, 0.0486], ["Si", "2d", 0.5, 0, 0.5], ["O", "4e", 0.0944, 0.657, 0.3433], ["O", "4e", 0.2, 0.1337, 0.915], ["F", "4e", 0.2744, 0.0689, 0.5563], ["F", "4e", 0.3157, 0.5857, 0.7734], ["F", "4e", 0.4993, 0.1481, 0.3413]], "relaxed_in": "r²SCAN+rVV10", "starting_structure": "a calculated one from the Materials Project"}, "ground_state": {"method": "r²SCAN+rVV10", "program": "dft", "energy_above_hull_meV_per_atom": 0}, "notes_on_the_results": {"notes": ["By their coarse meshes of k-points, the list's energies can be several meV off.", "The lowest orders that were compared lie within 1 meV per magnetic atom of each other, so in this method the crystal would order only below about 10 K, if at all, unless other pairs of spins couple more strongly.", "The magnetic order is undecided, since the lowest states are too close to rank with confidence. One of them has opposed spins and no net moment, and the values are for another.", "This is the lowest state found from 14 collinear starts. The list's distances and energies, per Cu, are from rougher runs with fewer k-points, on the structure relaxed from parallel spins. With the full k-points, and relaxed only where that promised a gain, the best other state lies within 0.1 meV per Cu of it. The list leaves out further states, from +0.1 up."]}}